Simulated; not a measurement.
{"formula": "K3Ce2USe6", "space_group": "C2/m", "property": "band gap", "method": {"name": "HSE06, without phonons or spin–orbit coupling", "program": "dft", "known_error": "We have no test on such magnets, and in our tests on four magnetic dioxides of actinides HSE06 missed the measured gap by 0.3 eV on average."}, "notes": ["The least direct gap is taken within one spin.", "HSE06's band edges were sought on its k-mesh, at points where the ground state's bands lie at or near their edges, and where its own levels pointed to a narrower gap. So a place that symmetry doesn't fix is usually taken from those bands, and is only rough.", "Spin–orbit coupling, which is left out, splits a partly filled f shell, and may change this gap markedly.", "Coordinates of k are in the reciprocal axes of the conventional cell.", "The remaining notes are on the crystal's structure and ground state.", "r²SCAN leaves the 4f electron of trivalent Ce at the Fermi level, which can make an insulator a metal. A partly filled 4f shell has several states in r²SCAN, and a calculation can end in one that is up to 0.1 eV per atom above the lowest.", "A partly filled 5f shell has several states in r²SCAN, and a calculation can end in one that is up to 0.1 eV per atom above the lowest, with another gap and another ranking of the magnetic orders.", "The ground state's moments on uranium are the spins alone, without the orbital moments that spin–orbit coupling brings. The real moments on uranium, and their order, may be quite different, or they may vanish.", "r²SCAN puts the filled 5f levels of uranium too high and the empty ones too low, so the real gap may be much wider than r²SCAN's.", "r²SCAN+rVV10 can choose the wrong magnetic order, or give one to a crystal that really has none."], "caution": "The crystal's structure or ground state is in some doubt; see the notes after the results.", "values": {"band_gap_eV": 1.2, "gap_type": "indirect", "valence_top_at": "near k = (0.67, 0, −0.44)", "conduction_bottom_at": "zone-boundary point k = (0, 1, 0)", "least_direct_gap_eV": 1.24, "least_direct_gap_at": "zone-boundary point k = (0, 1, 0)", "band_gap_with_spin_orbit_eV": null}, "structure": {"cell": {"a": 7.538, "b": 13.056, "c": 7.953, "beta": 108.42}, "sites": [["K", "2a", 0, 0, 0], ["K", "4g", 0, 0.3326, 0], ["Ce", "4h", 0, 0.1666, 0.5], ["U", "2d", 0, 0.5, 0.5], ["Se", "4i", 0.2406, 0, 0.7139], ["Se", "8j", 0.2366, 0.3346, 0.7137]], "relaxed_in": "r²SCAN+rVV10", "starting_structure": "a calculated one from the Alexandria database"}, "ground_state": {"method": "r²SCAN+rVV10", "program": "dft", "energy_above_hull_meV_per_atom": 0, "band_gap_eV": 0.44, "band_gap_with_spin_orbit_eV": 0.39, "magnetic_order": "ferromagnetic", "kind_of_order_is_decided_in_this_method": false}, "notes_on_the_results": {"notes": ["Both edges belong to the majority spin.", "HSE06 with spin–orbit coupling isn't set up here for magnets. The change that the coupling makes in r²SCAN+rVV10 would leave a gap of 1.15 eV, but what it does to this partly filled shell there needn't hold in HSE06.", "The remaining notes are on the crystal's structure and ground state.", "The magnetic order is undecided, since the lowest states are too close to rank with confidence.", "The gap depends on the order: in r²SCAN+rVV10 and on the same k-points, another state, with opposed spins and no net moment, has a gap that is 0.09 eV wider."]}, "run_times": {"this_property": ["HSE06 single point with band energies, 2 runs (12 atoms, 3×3×3 k-mesh, bands at 6 k-points, spin-polarised): 12 to 52 min each on 16 vCPUs (Intel Xeon).", "PBEsol+U single point, 2 runs (12 atoms, 8 k-points, spin-polarised): 26 s to 5.1 min each on 4 vCPUs (Intel Xeon).", "PBEsol+U search for the lowest filling of the orbitals (12 atoms, 8 k-points, spin-polarised, light settings): 83 s on 4 vCPUs (Intel Xeon).", "Together these used 17 vCPU-hours."]}}